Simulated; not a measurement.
{"formula": "La3MgNi8", "space_group": "R3m", "property": "electric field gradients and quadrupole couplings", "method": {"name": "r²SCAN", "program": "our DFT code", "known_error": "In our tests on 74 crystals, 83 quadrupole couplings of various elements lay typically 10% from the measured ones, and within 25% four times in five, though small ones can be far off."}, "notes": ["The gradients are for atoms at rest. Vzz is the tensor's principal value of largest size. A coupling is the size of eQVzz/h, for the isotope's tabulated quadrupole moment Q (Stone, IAEA, INDC(NDS)-0833, 2021). A site's number counts its element's sites in the structure's order.", "The gradient at Ni1, Ni2, Ni3 and Ni4 is less sure than the known error says. In our repeats of gradients over 0.3 × 10²¹ V/m² that passed our other checks, our DFT code's and VASP's sizes differed by over a quarter at 17 of 48 sites of Ni and 12 of 44 of Ir, against 4% of all others."], "caution": "Some of these results are doubtful; see the notes after them.", "values": {"sites": {"La1": {"Vzz_1e21_V_per_m2": 11.4, "asymmetry": 0.0, "Vzz_axis": "along c (towards a neighbouring La)", "isotope": "139La", "quadrupole_coupling_size_MHz": 56.9, "highest_NQR_line_MHz": 12.2}, "La2": {"Vzz_1e21_V_per_m2": -0.08, "asymmetry": 0.0, "Vzz_axis": "along c (towards a neighbouring La)", "isotope": "139La", "quadrupole_coupling_size_MHz": 0.385, "highest_NQR_line_MHz": 0.083}, "La3": {"Vzz_1e21_V_per_m2": -9.14, "asymmetry": 0.0, "Vzz_axis": "along c (towards a neighbouring Mg)", "isotope": "139La", "quadrupole_coupling_size_MHz": 45.5, "highest_NQR_line_MHz": 9.76}, "Mg": {"Vzz_1e21_V_per_m2": -0.16, "asymmetry": 0.0, "isotope": "25Mg", "quadrupole_coupling_size_MHz": 0.771, "highest_NQR_line_MHz": 0.231}, "Ni1": {"Vzz_1e21_V_per_m2": -2.12, "asymmetry": 0.0, "isotope": "61Ni", "quadrupole_coupling_size_MHz": 8.32, "highest_NQR_line_MHz": 4.16}, "Ni2": {"Vzz_1e21_V_per_m2": -5.22, "asymmetry": 0.0, "isotope": "61Ni", "quadrupole_coupling_size_MHz": 20.4, "highest_NQR_line_MHz": 10.2}, "Ni3": {"Vzz_1e21_V_per_m2": -3.71, "asymmetry": 0.74, "isotope": "61Ni", "quadrupole_coupling_size_MHz": 14.6, "highest_NQR_line_MHz": 7.92}, "Ni4": {"Vzz_1e21_V_per_m2": 4.22, "asymmetry": 0.7, "isotope": "61Ni", "quadrupole_coupling_size_MHz": 16.5, "highest_NQR_line_MHz": 8.92}}}, "structure": {"cell": {"a": 5.057, "c": 25.125}, "sites": [["La", "3a", 0, 0, 0], ["La", "3a", 0, 0, 0.1269], ["La", "3a", 0, 0, 0.5097], ["Mg", "3a", 0, 0, 0.6312], ["Ni", "3a", 0, 0, 0.3154], ["Ni", "3a", 0, 0, 0.8169], ["Ni", "9b", 0.1672, 0.8328, 0.9024], ["Ni", "9b", 0.1688, 0.8312, 0.3973]], "relaxed_in": "r²SCAN", "starting_structure": "a calculated one from the Alexandria database"}, "ground_state": {"method": "r²SCAN", "program": "our DFT code", "energy_above_hull_meV_per_atom": 3, "magnetic_order": "none"}, "notes_on_the_results": {"notes": ["At La2, a coarser mesh of k-points changes the gradient by 8%.", "At Mg, Ni1, Ni2, Ni3 and Ni4, a coarser mesh of k-points may change the gradient by up to a quarter, or by 0.04 × 10²¹ V/m² where it is small."]}, "run_times": {"this_property": ["Our DFT code, r²SCAN single point with electric field gradients (12 atoms, 1,323 k-points): 35 s on 16 vCPUs (AMD EPYC).", "Our DFT code, r²SCAN single point with electric field gradients (12 atoms, 500 k-points): 59 s on 4 vCPUs (AMD EPYC).", "Together these used 13 vCPU-minutes."]}}